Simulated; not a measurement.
{"formula": "LiP5", "space_group": "Pna2_1", "property": "Seebeck coefficient against doping and temperature", "of": {"carriers": "holes"}, "method": {"name": "Boltzmann equation at a constant relaxation time, on r²SCAN's bands with spin–orbit coupling", "program": "The DFT code and BoltzTraP2 26.3.1", "known_error": "In our only tests with gaps over 1 eV in r²SCAN, on three oxides and TiCoSb, whose gaps reach 2.2 eV, it fell short of all 14 measured coefficients, typically by a third. Our checks add no k-points between the lines that a note describes, so a value can occasionally be off by several times what they show, above all where many bands cross near an edge, as in a supercell."}, "notes": ["Each mass is that of one parabolic band with as many holes and the same conductivity or Seebeck coefficient.", "The values without an axis are for grains of all orientations side by side.", "While one sign of carrier conducts, the coefficient depends on how the relaxation time changes with energy, and not on its length. The second set of values has scattering in proportion to the density of states, which in doped crystals missed measurements by more, nearly always falling short, and sometimes had the wrong sign.", "The highest power factor is sought among the dopings of 10¹⁷ to 10²¹ per cm³ that give the coefficient the carriers' own sign, and leave the Fermi level within 0.5 eV of the gap.", "Doping only moves the Fermi level in the static crystal's bands, which is crude at 10²¹ per cm³. Phonon drag and polarons are left out, and whether the crystal can be so doped or so heated isn't calculated.", "The remaining notes are on the crystal's structure and ground state.", "The gap in r²SCAN is typically 20 to 30% too narrow, by our tests."], "structure": {"cell": {"a": 10.52, "b": 6.689, "c": 6.588}, "sites": [["Li", "4a", 0.0781, 0.0373, 0], ["P", "4a", 0.0854, 0.5836, 0.3738], ["P", "4a", 0.0927, 0.5953, 0.858], ["P", "4a", 0.1304, 0.1105, 0.6306], ["P", "4a", 0.1915, 0.4459, 0.1154], ["P", "4a", 0.1919, 0.4214, 0.6154]], "relaxed_in": "r²SCAN", "starting_structure": "a measured one from the Crystallography Open Database"}, "values": {"net_doping_per_cm3": [1e+18, 1e+19, 1e+20, 1e+21], "seebeck_coefficient_microvolt_per_K": {"300 K": [563, 366, 179, 50], "600 K": [653, 455, 261, 97], "900 K": [707, 510, 314, 136]}, "seebeck_coefficient_with_scattering_by_density_of_states_microvolt_per_K": {"300 K": [509, 313, 134, 4], "600 K": [596, 398, 204, 31], "900 K": [645, 449, 252, 68]}, "seebeck_coefficient_by_axis_microvolt_per_K": {"a": {"300 K": [555, 358, 172, 70], "600 K": [659, 461, 269, 118], "900 K": [722, 524, 329, 152]}, "b": {"300 K": [569, 372, 184, 44], "600 K": [653, 455, 260, 90], "900 K": [705, 508, 311, 130]}, "c": {"300 K": [561, 364, 176, 39], "600 K": [645, 447, 252, 83], "900 K": [694, 499, 302, 121]}}, "conductivity_over_relaxation_time_1e18_per_ohm_m_s": {"300 K": [0.039, 0.39, 3.7, 25], "600 K": [0.031, 0.31, 2.9, 22], "900 K": [0.023, 0.23, 2.2, 17]}, "conductivity_over_relaxation_time_by_axis_1e18_per_ohm_m_s": {"a": {"300 K": [0.034, 0.34, 3.1, 22], "600 K": [0.027, 0.27, 2.6, 20], "900 K": [0.021, 0.21, 2.1, 17]}, "b": {"300 K": [0.051, 0.51, 5.0, 35], "600 K": [0.042, 0.42, 4.0, 29], "900 K": [0.031, 0.31, 3.0, 23]}, "c": {"300 K": [0.031, 0.31, 2.9, 19], "600 K": [0.024, 0.23, 2.2, 15], "900 K": [0.017, 0.17, 1.6, 12]}}, "undoped_seebeck_coefficient_microvolt_per_K": {"900 K": -229}, "undoped_seebeck_coefficient_with_scattering_by_density_of_states_microvolt_per_K": {"900 K": -447}, "undoped_seebeck_coefficient_by_axis_microvolt_per_K": {"a": {"900 K": null}, "b": {"900 K": 113}, "c": {"900 K": -588}}, "undoped_conductivity_over_relaxation_time_1e18_per_ohm_m_s": {"900 K": 0.0012}, "undoped_conductivity_over_relaxation_time_by_axis_1e18_per_ohm_m_s": {"a": {"900 K": 0.00086}, "b": {"900 K": 0.0012}, "c": {"900 K": 0.0017}}, "undoped_carriers_of_each_sign_per_cm3": {"900 K": 2e+16}, "fermi_level_below_the_valence_band_top_eV": {"300 K": [-0.1, -0.04, 0.03, 0.17], "600 K": [-0.27, -0.15, -0.03, 0.15], "900 K": [-0.47, -0.29, -0.11, 0.11]}, "conductivity_mass_in_electron_masses": {"300 K": [0.72, 0.73, 0.77, 1.1], "600 K": [0.92, 0.92, 0.96, 1.3], "900 K": [1.2, 1.2, 1.3, 1.6]}, "seebeck_mass_in_electron_masses": {"300 K": [1.7, 1.7, 1.7, 1.7], "600 K": [1.7, 1.7, 1.7, 1.7], "900 K": [1.8, 1.8, 1.8, 1.8]}, "highest_power_factor_over_relaxation_time_1e10_W_per_m_K2_s": {"300 K": 12, "600 K": 25, "900 K": 34}, "doping_at_that_power_factor_per_cm3": {"300 K": 1e+20, "600 K": 3e+20, "900 K": 6e+20}, "seebeck_coefficient_at_that_power_factor_microvolt_per_K": {"300 K": 154, "600 K": 165, "900 K": 176}, "gap_of_these_bands_eV": 1.5}, "ground_state": {"method": "r²SCAN", "program": "dft", "energy_above_hull_meV_per_atom": 13, "magnetic_order": "none"}, "notes_on_the_results": {"notes": ["The bands have a gap of 1.50 eV, against a gap of 1.51 eV without spin–orbit coupling.", "Within 0.3 eV of their top, the valence bands have maxima at a point near k = (0.25, 0.35, 0) (4 valleys), at the zone-boundary point k = (0, 0.5, 0) (one valley, in one spin–orbit branch, 0.09 eV lower) and at a point near k = (0.36, 0, 0.42) (2 valleys, 0.27 eV lower). Here k is in the reciprocal axes of the conventional cell. Valleys with a barrier of under 15 meV between them count as one. Where the coupling parts the spins, a valley that is named for a point may lie beside it. Where two bands cross, the interpolation can make the crossing look like a valley.", "The sums count the calculated bands' states within 1.2 eV of the band edges, with BoltzTraP2's limit on the Fermi function's argument (fd._FD_XMAX) set to 60. For the second set, our script finds the mean squared velocity at each energy in bins of 0.005 meV, on up to eight randomly shifted k-meshes.", "BoltzTraP2 interpolated the bands from 619 k-points that symmetry leaves distinct, and misses further points near the edges by about 3 meV. The crystal's lattice planes lie up to 10.5 Å apart, so each k-point near a band edge was put on a line of 12 across the zone, at right angles to those planes. As a check, the sums were repeated with lines of half as many, and with a Fourier series that is smoother from one line to the next, each time with other random shifts. That changes the given tables of Seebeck coefficients and conductivities by 4% or less, with a coefficient's size taken as at least 86 μV/K and at most 500. Any that it changes by over 5%, or doesn't give, is null, as is an axis's coefficient wherever its conductivity is. So is any mass or power factor that rests on one, or itself changes by over 10%, or whose best doping isn't settled.", "The undoped values hang on the gap, and the coefficient above all on the assumption that electrons and holes have the same relaxation time. At 900 K they hold only for a perfect crystal, since a real one's defects can outnumber so few carriers. At 300 and 600 K so few carriers cross the gap that they aren't given."]}, "run_times": {"this_property": ["r²SCAN+SOC single point with band energies, 4 runs (24 atoms, 24 k-points): from 25 s (bands at 12 k-points) to 2.1 min (bands at 128 k-points) on 16 vCPUs, summing to 4.9 min.", "r²SCAN+SOC single point with band energies, 2 runs (24 atoms, 24 k-points): 3.2 min (bands at 162 k-points) and 4.7 min (bands at 163 k-points) on 16 vCPUs (Intel Xeon).", "BoltzTraP2, band interpolation and Boltzmann transport, 3 runs (24 atoms, 38 bands): from 29 s to 43 s (both of those: 619 irreducible k-points) on 4 vCPUs (AMD EPYC), summing to 1.9 min.", "BoltzTraP2, band interpolation and search for valleys (24 atoms, 38 bands, 300 irreducible k-points): 9 s on 4 vCPUs (Intel Xeon).", "Together these used 3.6 vCPU-hours."]}}